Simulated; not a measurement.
{"formula": "Fr4FeSbCl12", "space_group": "P4/mmm", "property": "magnetic ground state among collinear orders", "method": {"name": "r²SCAN+U+rVV10 (U = 2.5 eV on Fe)", "program": "dft", "known_error": "On oxides and halides with a U in our tests, it told rightly whether a magnet has a net moment or is an antiferromagnet in 158 of 184, missed measured ordered moments by 0.3 μB on average, and gave an order to 10 of 11 that really have none."}, "notes": ["The moments are spins alone, and a site's is that within a sphere whose radius is about 0.4 of its atom's shortest bond.", "A label such as Cl1 counts that element's sites, in the structure's order.", "The values with spin–orbit coupling rest on a further run, with no atom moved and the spins started along c. All the others leave it out.", "Nearly all the compounds of Fr from which the hull is built are copies of like elements' compounds, so a missing competing phase is likelier than usual.", "In our tests on five chlorides and bromides, the gap in r²SCAN with a U was up to 1.5 eV too narrow."], "caution": "Some of these results are doubtful; see the notes after them.", "values": {"magnetic_order": "antiferromagnetic", "kind_of_order_is_decided_in_this_method": true, "net_moment_μB_per_formula_unit": 0.0, "site_moments_μB": {"Fe": [4.08, -4.08], "Cl1": [0.1, -0.1], "Cl3": [0.1, -0.1]}, "with_spin_orbit": {"sizes_of_spin_moments_μB": {"Fe": 4.08}}, "without_it_on_the_same_k_points": {"sizes_of_spin_moments_μB": {"Fe": 4.08}}, "list_of_orders": [{"order": "the ground state's order (spins opposed in all of the Fe–Fe pairs at 7.35 Å and none at 10.32 Å)", "energy_meV_per_magnetic_atom": -3.1}, {"order": "spins opposed in all of the Fe–Fe pairs at 7.35 Å and all at 10.32 Å", "energy_meV_per_magnetic_atom": -3.1}, {"order": "spins opposed in half of the Fe–Fe pairs at 7.35 Å and none at 10.32 Å", "energy_meV_per_magnetic_atom": -1.6}, {"order": "spins opposed in half of the Fe–Fe pairs at 7.35 Å and all at 10.32 Å", "energy_meV_per_magnetic_atom": -1.6}, {"order": "parallel spins", "energy_meV_per_magnetic_atom": 0}]}, "structure": {"cell": {"a": 7.353, "c": 10.319}, "sites": [["Fr", "4i", 0, 0.5, 0.2294], ["Fe", "1a", 0, 0, 0], ["Sb", "1d", 0.5, 0.5, 0.5], ["Cl", "2g", 0, 0, 0.2352], ["Cl", "2h", 0.5, 0.5, 0.2679], ["Cl", "4j", 0.2321, 0.2321, 0], ["Cl", "4k", 0.2693, 0.2693, 0.5]], "relaxed_in": "r²SCAN+U+rVV10 (U = 2.5 eV on Fe)", "starting_structure": "a guess, made by putting other elements into another crystal's structure, with its cell estimated from like compounds, by learned potentials and a fit to DFT's volumes"}, "ground_state": {"method": "r²SCAN+U+rVV10", "program": "dft", "energy_above_hull_meV_per_atom": 0}, "notes_on_the_results": {"notes": ["By their coarse meshes of k-points, the list's energies can be several meV off.", "Spins are opposed in all of the Fe–Fe pairs at 7.35 Å and in none at 10.32 Å. The spins form alternating (110) layers, 5.2 Å apart. With its spins parallel, the net moment is 5.00 μB per formula unit, which counts the spin outside the spheres too.", "This is the lowest state found from seven collinear starts. The list's distances and energies, per Fe, are from rougher runs with fewer k-points, on the structure relaxed from parallel spins. With the full k-points, and relaxed only where that promised a gain, this state lies 3.1 meV per Fe below parallel spins. Relaxing this order promised next to no gain, so its structure is the one to which the parallel start relaxed. The list leaves out further states, from 0.0 up."]}}